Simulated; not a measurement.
{"formula": "CdBeS2", "space_group": "Pna2_1", "property": "point defect", "of": {"defect": "S on Cd's site"}, "method": {"name": "r²SCAN supercell at one k-point, searched from several starting structures in PBEsol, corrected for its size, and set against HSE06's band edges", "program": "VASP 6.6.1, with our DFT code for the band edges and the permittivity, and pydefect 0.10.1 for the correction"}, "notes": ["Charges from +4 to −2 were calculated, in a supercell of 64 atoms whose images lie 11.8 Å apart. There, at one mean-value k-point, away from Γ, VASP relaxed 26 defect structures with PBEsol, and then, with r²SCAN, the best at each charge that the defect held. A relaxation stops, often at its first step in the second functional, once it is predicted to gain under 4 meV more in the first or 8 meV in the second, and that gain is counted. One that runs out of steps may have up to 50 meV left. The size correction (after Kumagai and Oba) uses a static permittivity of 8.5 to 9.1 by axis.", "The remaining notes are on the crystal's structure and ground state.", "The gap in r²SCAN is typically 20 to 30% too narrow, by our tests."], "caution": "Some of these results are doubtful; see the notes after them.", "values": {"host_band_gap_eV": 3.6, "stable_charges": [2, 1, 0, -1, -2], "transition_levels": [{"charges": "+2/+1", "above_valence_band_eV": 0.18, "below_conduction_band_eV": 3.41}, {"charges": "+1/0", "above_valence_band_eV": 0.97, "below_conduction_band_eV": 2.62}, {"charges": "0/-1", "above_valence_band_eV": 1.92, "below_conduction_band_eV": 1.67}, {"charges": "-1/-2", "above_valence_band_eV": 2.21, "below_conduction_band_eV": 1.39}], "formation_energy_with_fermi_level_at_valence_band_top_eV": {"+2": 0.92, "+1": 1.11, "0": 2.08, "-1": 4.0, "-2": 6.21}, "formation_energy_with_fermi_level_in_mid_gap_eV": 2.08, "growth_for_these_energies": {"favours_the_defect": "most", "chemical_potentials_from_elements_at_0_K_eV": {"S": 0.0, "Cd": -1.62}, "in_equilibrium_with": ["the phases into which the crystal would decompose, in its place", "elemental S", "solid CdS from the Materials Project"]}, "opposite_growth": {"chemical_potentials_from_elements_at_0_K_eV": {"S": -1.62, "Cd": 0.0}, "in_equilibrium_with": ["the phases into which the crystal would decompose, in its place", "elemental Cd", "solid CdS from the Materials Project"], "adds_to_formation_energy_eV": 3.24}, "unpaired_electrons": {"+2": 0, "+1": 1, "0": 0, "-1": 1, "-2": 0}, "capture_of_a_carrier": {"charge_before": -1, "captures": "hole", "zero_phonon_line_eV": 1.92, "relaxation_energy_eV": 0.77, "mean_phonon_energy_meV": 29, "huang_rhys_factor": 26.7, "classical_barrier_to_nonradiative_capture_eV": 0.43, "emission_peak_if_radiative_eV": 1.15, "emission_width_at_300_K_eV": 0.49}}, "structure": {"cell": {"a": 6.443, "b": 7.657, "c": 6.196}, "sites": [["Cd", "4a", 0.0892, 0.1223, 0], ["Be", "4a", 0.0707, 0.6257, 0.0008], ["S", "4a", 0.0502, 0.596, 0.6592], ["S", "4a", 0.1111, 0.1543, 0.5927]], "relaxed_in": "r²SCAN", "starting_structure": "a calculated one from the Alexandria database"}, "ground_state": {"method": "r²SCAN", "program": "our DFT code", "energy_above_hull_meV_per_atom": 31, "magnetic_order": "none"}, "notes_on_the_results": {"notes": ["Aligned by the mean electrostatic potential, HSE06's valence-band top lies 0.41 eV below r²SCAN's, and its conduction-band bottom 0.13 eV above r²SCAN's, whose gap is 3.05 eV with the supercell's settings. Unless it is said below, a deep level stays put while those edges move, so its depth changes by that edge's shift.", "At a charge of +2, it has 4 S at 2.04 to 2.73 Å, where Cd had 4 S at 2.54 Å. At a charge of +1, with one unpaired electron and 69% of the atoms' spin on two S, it has 2 S at 2.11 Å, where Cd had 4 S at 2.54 Å (of which 2 S are now 2.96 to 2.99 Å away), and lies 0.5 Å off the site. At a charge of 0, it has 3 S at 2.18 to 2.58 Å, where Cd had 4 S at 2.54 Å (of which 1 S is now 3.43 Å away), and lies 0.9 Å off the site. At a charge of −1, with one unpaired electron and 54% of the atoms' spin on one S, it has 2 S at 2.08 to 2.69 Å, where Cd had 4 S at 2.54 Å (of which 2 S are now 2.96 to 3.46 Å away), and lies 1.0 Å off the site. At a charge of −2, it has 1 Be at 2.02 Å and 2 S at 2.17 to 2.58 Å, where Cd had 4 S at 2.54 Å (of which 2 S are now 3.35 to 3.44 Å away), and lies 1.2 Å off the site, and one Be atom has moved 0.7 Å towards the defect's site.", "These energies put the crystal 31 meV per atom above its competing phases of other formulas, so it is taken as level with them, which narrows the chemical potentials' range or fixes them.", "At a charge of −1 the defect can capture a hole from the valence-band top, which frees 1.92 eV. The atoms then move, by 4.9 amu^½ Å in mass-weighted distance, and give 0.77 eV to phonons, so the emission peaks at 1.15 eV. Of that relaxation, 0.12 eV is the correction for the cell's size, mostly for the ions' polarisation beyond it. The motion and its forces are only those within the cell. By the forces that set off that motion, the phonons' mean energy is 29 meV, and so the Huang–Rhys factor is 27. That makes the band 0.35 eV wide at half its height in the cold, and 0.49 eV at 300 K. The two states' parabolas cross 0.43 eV up, which is the classical barrier to capture without light. Any error in HSE06's gap passes into these energies. Stiff modes rule the phonons' mean energy, so the Huang–Rhys factor is a lower bound. In our tests in GaN, this method's emission peaks were 0.15 to 0.9 eV too low.", "That near the valence-band top, and at so high a charge, (+2/+1) may not lie in the gap at all, given the error of the correction for the cell's size.", "With the Fermi level less than 0.49 eV below the conduction-band bottom its energy is below zero, so it would form until it had pushed the Fermi level back.", "The level (+2/+1) lies inside r²SCAN's own valence band, and would leave the gap if it moved with that edge to HSE06's. Only the nearest neighbours are listed, so longer bonds may be left out. HSE06 often makes so wide a gap too narrow, by a few tenths of an eV or, in the widest, by over 2 eV, so levels may lie further from one edge or both than is given, and one just inside the true gap may be missed. The edges' error also passes into the formation energies of charged states, and of those with a shallow or localised carrier."], "on_the_method": {"known_error": "This sort of defect wasn't checked systematically, but donors' levels deeper than 0.1 eV were 0.4 eV from measured ones on average, and anion vacancies' 0.6 eV; formation energies were 0.5 eV off for Schottky and Frenkel pairs, nearly all in halides, and a like calculation of neutral oxygen vacancies was 0.8 eV off."}}, "run_times": {"this_property": ["Our DFT code, r²SCAN single point (16 atoms, 36 k-points): 12 s on 4 vCPUs (AMD EPYC).", "Our DFT code, HSE06 single point (16 atoms, 3×3×3 k-mesh): 41 s on 16 vCPUs (AMD EPYC).", "Our DFT code, r²SCAN single point with band energies (16 atoms, 64 k-points, bands at 4 k-points): 17 s on 4 vCPUs (AMD EPYC).", "Our DFT code, r²SCAN DFPT Γ-point phonons, permittivity and Born charges with their ground state (16 atoms, 36 k-points, further k-points of its own for the field's response): 2.8 min on 4 vCPUs (Intel Xeon 6975P-C).", "pydefect, finite-size charge corrections, 26 runs: 2 to 3 s each on 4 vCPUs (AMD EPYC), summing to 54 s.", "Its runs, timed or not, include those on the perfect crystal, and any on an element, but not those behind its hull of competing phases."]}}